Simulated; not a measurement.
{"formula": "MnNi9Ga2", "space_group": "P4/mmm", "property": "electric field gradients and quadrupole couplings", "method": {"name": "r²SCAN", "program": "our DFT code", "known_error": "In our tests on 74 crystals, none a known magnet or with a U, 83 quadrupole couplings lay typically 10% from the measured ones, but small ones can be far off, and in four salts with nearly degenerate d orbitals Fe's Mössbauer splittings were mostly 1.6 to 3 times too large."}, "notes": ["The gradients are for atoms at rest. Vzz is the tensor's principal value of largest size. A coupling is the size of eQVzz/h, for the isotope's tabulated quadrupole moment Q (Stone, IAEA, INDC(NDS)-0833, 2021). A site's number counts its element's sites in the structure's order.", "The gradient at Ni1, Ni2, Ni3 and Ni4 is less sure than the known error says. In our repeats of gradients over 0.3 × 10²¹ V/m² that passed our other checks, our DFT code's and VASP's sizes differed by over a quarter at 17 of 48 sites of Ni and 12 of 44 of Ir, against 4% of all others.", "The gradients are those of the magnetic state, whose order, uneven filling of the orbitals or slight distortion can give a site a gradient or an asymmetry that the structure's symmetry forbids. Where it makes a site's atoms differ, the largest is given. An NQR line leaves out the hyperfine field of that order, which would split it.", "The remaining notes are on the crystal's structure and ground state.", "r²SCAN can give a metal moments that are too large, or that the real one lacks, and can choose the wrong order."], "caution": "Some of these results are doubtful; see the notes after them.", "values": {"sites": {"Mn": {"Vzz_1e21_V_per_m2": -0.03}, "Ni1": {"Vzz_1e21_V_per_m2": 0.83, "asymmetry": 0.0, "isotope": "61Ni", "quadrupole_coupling_size_MHz": 3.25, "highest_NQR_line_MHz": 1.63}, "Ni2": {"Vzz_1e21_V_per_m2": -2.06, "asymmetry": 0.02, "isotope": "61Ni", "quadrupole_coupling_size_MHz": 8.05, "highest_NQR_line_MHz": 4.03}, "Ni3": {"Vzz_1e21_V_per_m2": -1.21, "asymmetry": 0.0, "isotope": "61Ni", "quadrupole_coupling_size_MHz": 4.76, "highest_NQR_line_MHz": 2.38}, "Ni4": {"Vzz_1e21_V_per_m2": 0.06, "asymmetry": 0.72, "isotope": "61Ni", "quadrupole_coupling_size_MHz": 0.239, "highest_NQR_line_MHz": 0.13}, "Ga": {"Vzz_1e21_V_per_m2": -0.06, "asymmetry": 0.0, "Vzz_axis": "along c", "isotope": "69Ga", "quadrupole_coupling_size_MHz": 0.257, "highest_NQR_line_MHz": 0.129}}}, "structure": {"cell": {"a": 3.548, "c": 10.586}, "sites": [["Mn", "1a", 0, 0, 0], ["Ni", "1c", 0.5, 0.5, 0], ["Ni", "2e", 0, 0.5, 0.5], ["Ni", "2h", 0.5, 0.5, 0.334], ["Ni", "4i", 0, 0.5, 0.1672], ["Ga", "2g", 0, 0, 0.3337]], "relaxed_in": "r²SCAN", "starting_structure": "a calculated one from the Materials Project"}, "ground_state": {"method": "r²SCAN", "program": "our DFT code", "energy_above_hull_meV_per_atom": 6, "magnetic_order": "ferromagnetic"}, "notes_on_the_results": {"notes": ["At Ga, a coarser mesh of k-points changes the gradient by 32%.", "By Löwdin's projections, Ga's p orbital along the axis of Vzz holds 0.91 electrons, and the two across it 0.89 each on average. These counts move charge from anions to cations, so they compare only between sites with like neighbours, and to about 0.03 electron. In our tests an imbalance of under 0.2 electron followed the gradient poorly.", "At Mn, Ni1, Ni2, Ni3 and Ni4, a coarser mesh of k-points may change the gradient by up to a quarter, or by 0.04 × 10²¹ V/m² where it is small.", "At Mn the asymmetry comes out as 0.00, and 55Mn's coupling and highest NQR line as 0.241 and 0.072 MHz. Only Vzz is given as a value, and it shows only that the gradient is near zero, since in a metal so small a one may be mostly the k-mesh's noise."]}, "run_times": {"this_property": ["Our DFT code, r²SCAN single point with electric field gradients, 2 runs (12 atoms, spin-polarised): 38 s (726 k-points) and 70 s (1,352 k-points) on 16 vCPUs (AMD EPYC).", "Our DFT code, r²SCAN single point (12 atoms, 726 k-points, spin-polarised): 56 s on 16 vCPUs (AMD EPYC).", "Together these used 44 vCPU-minutes."]}}